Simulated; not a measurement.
{"formula": "CaMgSiO4", "space_group": "Pnma", "property": "relaxed structure and ground state", "method": {"name": "r²SCAN0", "program": "dft", "in_general": "The crystal is relaxed with density functional theory in a plane-wave PAW code, using r²SCAN0, a hybrid of r²SCAN with a quarter of exact exchange, with spin. DFT starts from a learned potential's guess (PET-MAD or PET-OMat) where that lies near the starting structure, and from the starting structure too where the guess goes far. A few collinear magnetic orders are tried wherever a moment survives, and the relaxation keeps the starting symmetry unless such an order lowers it. All this is at 0 K, for perfectly ordered crystals, without zero-point energy, spin–orbit coupling, a Hubbard U or long-range dispersion forces. Here r²SCAN relaxes each crystal first and searches its magnetic orders. r²SCAN0 then relaxes it again on a coarser k-mesh, and its energy is corrected to the usual mesh by the change that r²SCAN shows between the two. In HSE06, where we tested it, that leaves an error of about 2 meV per atom in an insulator, and up to 20 in a metal. Where both functionals give a crystal no moments and a gap of over 0.15 eV, and r²SCAN shows that the coarser mesh displaces its structure, that is corrected in the same way."}, "structure": {"cell": {"a": 11.054, "b": 6.334, "c": 4.788}, "sites": [["Ca", "4c", 0.2238, 0.25, 0.4775], ["Mg", "4a", 0, 0, 0], ["Si", "4c", 0.4197, 0.25, 0.9106], ["O", "4c", 0.0517, 0.25, 0.7477], ["O", "4c", 0.4234, 0.25, 0.2464], ["O", "8d", 0.1463, 0.5451, 0.2723]], "relaxed_in": "r²SCAN0", "starting_structure": "a measured one from the Crystallography Open Database", "before_relaxation": {"space_group": "Pnma", "cell": {"a": 11.11, "b": 6.389, "c": 4.828}, "sites": [["Ca", "4c", 0.2232, 0.25, 0.4775], ["Mg", "4a", 0, 0, 0], ["Si", "4c", 0.4184, 0.25, 0.911], ["O", "4c", 0.051, 0.25, 0.746], ["O", "4c", 0.4223, 0.25, 0.2457], ["O", "8d", 0.1475, 0.5457, 0.2733]]}}, "values": {"volume_Å3_per_atom": 11.97, "density_g_per_cm3": 3.1, "formation_energy_eV_per_atom": -3.265, "band_gap_eV": 7.75, "least_direct_gap_eV": 7.75, "magnetic_order": "none"}, "measured": ["Measured at an unlisted temperature: a = 11.110 Å, b = 6.389 Å and c = 4.828 Å (Pilati et al., Acta Crystallographica B, 1995; COD 2101344). The relaxed volume is 2.2% smaller. In the measured cell, the relaxed fractional coordinates put every atom within 0.02 Å of its measured place."], "notes_on_the_results": {"notes": ["Relaxed CaMgSiO₄: space group Pnma, 28 atoms in the primitive cell, 11.97 Å³ per atom, 3.10 g/cm³", "Neighbours: Ca has 6 O at 2.28 to 2.47 Å [CaO₆ octahedron, angles 66 to 110°]. Mg has 6 O (2 at 2.07, 2 at 2.10 and 2 at 2.17 Å) [MgO₆ octahedron, angles 75 to 105°]. Si has 4 O (1 at 1.61, 2 at 1.63 and 1 at 1.64 Å) [SiO₄ tetrahedron, angles 102 to 116°]. O1 has 1 Si at 1.64 Å, 2 Mg at 2.07 Å and 1 Ca at 2.30 Å. O2 has 1 Si at 1.61 Å, 2 Mg at 2.17 Å and 1 Ca at 2.47 Å. O3 has 1 Si at 1.63 Å, 1 Mg at 2.10 Å and 2 Ca at 2.28 and 2.40 Å. The shortest Mg–Si distance is 2.68 Å, Ca–Si 3.00 Å, Mg–Mg 3.17 Å, Ca–Mg 3.44 Å and Si–Si 3.73 Å.", "Formation energy: −3.265 eV per atom, from fcc Ca (space group Fm-3m), hcp Mg (space group P6_3/mmc), Si (space group Fd-3m) and O₂ molecules.", "Magnetism: no moments.", "r²SCAN had relaxed the crystal to 12.14 Å³ per atom.", "Band gap (r²SCAN0): 7.75 eV, direct, at Γ. On this structure r²SCAN's gap is 5.55 eV, and direct."]}, "run_times": {"this_calculation": ["r²SCAN single point (28 atoms, 24 k-points, spin-polarised): 3 s on one H100 GPU.", "r²SCAN single point, 2 runs (28 atoms): 10 s (18 k-points) and 42 s (120 k-points) on 4 vCPUs (Intel Xeon).", "r²SCAN single point (28 atoms, 120 k-points): 6 s on 16 vCPUs (AMD EPYC).", "r²SCAN relaxation (28 atoms, 24 k-points, 4 steps): 16 s on 4 vCPUs (Intel Xeon 6975P-C).", "r²SCAN0 relaxation (28 atoms, 18 k-points, 6 steps): 49 s on 16 vCPUs (AMD EPYC).", "r²SCAN single point with band energies (28 atoms, 24 k-points, bands at 67 k-points): 29 s on 16 vCPUs (Intel Xeon).", "r²SCAN single point with band energies (28 atoms, 24 k-points, bands at 11 k-points): 19 s on 4 vCPUs (Intel Xeon).", "r²SCAN0 single point (28 atoms, 18 k-points): 18 s on 16 vCPUs (AMD EPYC).", "Together these used 33 vCPU-minutes and 3 s of an H100."]}}